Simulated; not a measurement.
{"formula": "Ra2BrCl3", "space_group": "P-4m2", "property": "refractive index and optical absorption", "method": {"name": "r²SCAN+rVV10 by independent particles, moved to HSE06's gap, without excitons, local fields, phonons or spin–orbit coupling", "program": "dft", "known_error": "In our tests on 54 crystals with direct gaps over 1.2 eV, it missed the refractive index measured below the gap by 3% on average, while Abbe numbers were about a quarter too high, and absorption near the edge was often only half the measured."}, "notes": ["The onsets rest on HSE06's gap, which is too narrow in such halides, and leave out excitons, which lower a real edge and so take back part of that error. In our tests on five, that gap lay from 1.5 eV under the measured edge of absorption to 0.3 above it.", "The remaining notes are on the crystal's structure and ground state.", "Nearly all the compounds of Ra from which the hull is built are copies of like elements' compounds, so a missing competing phase is likelier than usual.", "The gap of a halide in r²SCAN+rVV10 is typically 25 to 35% too narrow, by our tests.", "With spin–orbit coupling a gap in r²SCAN+rVV10 is usually too narrow, so it needn't be nearer the real one than the gap without."], "caution": "Some of these results are doubtful; see the notes after them.", "structure": {"cell": {"a": 5.355, "c": 7.575}, "sites": [["Ra", "2g", 0, 0.5, 0.2572], ["Br", "1a", 0, 0, 0], ["Cl", "1b", 0.5, 0.5, 0], ["Cl", "1c", 0.5, 0.5, 0.5], ["Cl", "1d", 0, 0, 0.5]], "relaxed_in": "r²SCAN+rVV10", "starting_structure": "a guess, made by putting other elements into another crystal's structure, with its cell estimated from like compounds, by learned potentials and a fit to DFT's volumes"}, "values": {"refractive_index_at_long_wavelengths": 1.71, "electronic_permittivity": 2.94, "refractive_index_at_589_nm": 1.74, "birefringence_at_long_wavelengths": 0.001, "birefringence_at_589_nm": 0.001, "abbe_number": 45, "onset_of_direct_absorption_at_1_per_μm_eV": 6.13, "onset_above_band_gap_eV": 0.11, "onset_of_direct_absorption_at_10_per_μm_eV": 6.94, "direct_absorption_at_589_nm_per_μm": 0, "efficiency_of_an_ideal_solar_cell_0.5_μm_thick_by_direct_absorption_percent": 0.0}, "ground_state": {"method": "r²SCAN+rVV10", "program": "dft", "energy_above_hull_meV_per_atom": 45, "magnetic_order": "none"}, "notes_on_the_results": {"notes": ["Every transition is moved up by 0.75 eV, which makes the least direct gap 6.10 eV, as in HSE06. The band gap in HSE06 is 6.02 eV, and without phonons nothing is absorbed between the two.", "The transition across r²SCAN+rVV10's least direct gap, at Γ, is allowed: its Kane energy 2|p|²/m is 4.79 eV, as a mean over polarisations (5.8 across c and 2.8 along c). That is summed over the 3 transitions within about 0.03 eV of the lowest.", "Some polarisation reaches 1 per μm at 6.12 eV, and at 6.21 eV all of them do, a spread of 0.09 eV. By axis, it is first reached at 6.12 eV across c and 6.21 eV along c.", "Up to 13 eV, the mean ε₂, smoothed by 0.1 eV, has peaks of 6.2 at 8.8 eV and 5.2 at 10.8 eV.", "Spin–orbit coupling, which is left out, narrows the least direct gap by 0.15 eV, and may move the onsets by as much."]}, "run_times": {"this_property": ["HSE06 single point with band energies (6 atoms, 32 k-points, bands at 1 k-point): 12 s on 16 vCPUs (Intel Xeon).", "r²SCAN+rVV10 single point with independent-particle optics, 2 runs (6 atoms, 72 k-points): 30 s (1 k-point for the optics, 31 empty bands) and 2.3 min (48 empty bands, k·p interpolation between the k-points) on 4 vCPUs (Intel Xeon).", "Together these used 14 vCPU-minutes."]}}